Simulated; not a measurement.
{"material": "amorphous ZrO₂", "defect": "Se in place of Zr", "method": "These results are calculated by density functional theory, in the hybrid HSE06 unless a key names another functional. The film is modelled by 6 periodic cells, with no surface, which were chosen from 12 for a low energy and a wide gap. First the learned potential PET-MAD-S 1.6 quenched them from the melt at about 70 K/ps, with springs to keep hot anions from pairing. r²SCAN then aged each by keeping whichever of over 100 local disturbances lowered it, and r²SCAN+rVV10 relaxed it to zero stress. Plain r²SCAN then relaxed its atoms once more. Each site is a random Zr atom of a cell. The film only relaxes about the defect, and isn't melted or annealed with it, so an impurity that was there during growth may be bonded otherwise. Our plane-wave PAW DFT code relaxed each charge at fixed volume and spin, first in r²SCAN (500 eV) from distorted starts and from the neighbouring charges' structures, and then in HSE06 (450 eV) from the best of those, at Γ. Spin–orbit coupling and zero-point motion are left out. Charged cells have Kumagai and Oba's correction, and vertical levels that of Gake et al., both in our own code, with the film's dielectric constants from perturbation theory in r²SCAN, at Γ in one to three of its cells.", "known_error": "In our tests, mostly on vacancies, H and main-group guests in oxides and nitrides, a site's thermodynamic level in HSE06 moved by 0.05 eV in VASP at the same structures (root mean square), by 0.2 in a cell four times as large, and by 0.2 with 60% more starts, which moved a mean of six sites by 0.1. Most hardly moved, and a few by 1 eV or more. Those starts moved HSE06's vertical levels by 0.4 eV, and formation energies in both HSE06 and r²SCAN by 0.2, apart from two sites in Si₃N₄. Where we compared them, HSE06's gaps of such cells lay from about 1.5 eV under measured ones (SiO₂ and AlN) to about 1 over (Nb₂O₅), so whether a level near an edge is in a real film's gap isn't settled.", "check_against_measurements": "In HSE06, eleven vertical levels in amorphous oxides were 0.9 eV from measured absorption, photoemission and detrapping energies (root mean square), which misses our bar of 0.6, though an absorption also has the attraction that these leave out. The error in a change was 1.2 eV, against 2.1 for predicting none. HSE06's thermodynamic levels in two silicate glasses failed against redox potentials in melts: under 80% of pairs were in order, and changes were worse than predicting none. A melt compensates each charge and these cells don't, and the errors follow the defect's charge, by about 1 eV for each unit.", "definitions": "A level is the Fermi level at which two relaxed charges are equal in energy, whatever barrier lies between them. A vertical level keeps the atoms of its first charge, and has no attraction between electron and hole. Each method's edges are its own highest filled and lowest empty levels of the same cell with nothing added. They can be tail states, and they and the film's own traps can lie on the miscoordinated atoms that a fast quench leaves. U is the level at which a charge gains an electron less that at which it loses one. It is given only at sites where every carrier is on or beside the defect, and the spin on the Se changes in both steps with no bond between anions made or broken, so its mean needn't be the difference of the mean levels. A carrier counts as spread if under about half of it lies in a sphere of 15 atoms' volume. So small a cell can't hold a shallow, hydrogen-like state. A state with no unpaired electron is spin-restricted. Each method has its own state of each charge, which is the lowest that it found, except that one with a spread carrier has to be 0.7 eV lower to count, and one with a carrier trapped elsewhere 0.5 eV. Charges that weren't tried can be lower, as the film itself can trap further carriers. A bond is any contact within 0.45 Å of the covalent radii's sum that no third atom bridges at over 80°. Formation energies have the Fermi level at the method's own valence edge, and exchange atoms with trigonal Se and ω-Zr. They leave out what the glass itself gained, where undoing the defect shows a gain. If the Se held all the change, its formal valence would be the charge plus 4. An atom's spin or share is that in its Voronoi cell.", "charges_tried": ["+2", "+1", "0", "−1"], "site": "6 of 6", "place_angstrom": [8.81, 6.31, 2.68], "bonds_of_the_Zr_that_was_there_in_r2scan": "O at 2.00, O at 2.05, O at 2.06, O at 2.11, O at 2.13, O at 2.21 Å", "the_host_cells_atoms_by_number_of_bonds_in_r2scan": {"O": {"2": 3, "3": 46, "4": 23}, "Zr": {"5": 1, "6": 15, "7": 19, "8": 1}}, "structure_before_relaxing_made_from_the_r2scan_host": {"lattice_angstrom": [[10.994, 0.081, 0.074], [0.081, 10.905, 0.126], [0.074, 0.126, 11.398]], "positions_angstrom": {"O1": [4.86, 6.27, 2.72], "O2": [1.33, 9.78, 9.16], "O3": [1.56, 4.63, 2.19], "O4": [8.63, 9.08, 5.44], "O5": [1.15, 8.59, 0.86], "O6": [3.17, 3.55, 7.18], "O7": [1.29, 1.63, 1.76], "O8": [3.25, 0.79, 4.55], "O9": [8.78, 1.88, 11.35], "O10": [1.94, 6.89, 8.3], "O11": [4.23, 0.2, 7.14], "O12": [4.74, 4.0, 4.58], "O13": [1.36, 8.25, 5.72], "O14": [10.68, 7.02, 3.38], "O15": [9.12, 9.49, 0.29], "O16": [6.85, 5.17, 5.95], "O17": [9.93, 2.84, 2.06], "O18": [4.96, 5.86, 8.53], "O19": [7.55, 9.6, 9.31], "O20": [2.74, 5.62, 5.71], "O21": [7.05, 10.8, 6.62], "O22": [7.15, 7.21, 10.56], "O23": [6.08, 8.7, 4.34], "O24": [2.41, 1.27, 8.63], "O25": [8.53, 10.79, 3.04], "O26": [8.61, 3.41, 7.22], "O27": [5.68, 0.13, 3.44], "O28": [7.58, 5.42, 1.07], "O29": [0.25, 1.06, 4.26], "O30": [7.29, 3.99, 10.38], "O31": [9.87, 10.48, 9.27], "O32": [3.7, 9.11, 5.3], "O33": [3.99, 8.4, 8.26], "O34": [10.1, 6.32, 1.08], "O35": [4.88, 6.81, 5.82], "O36": [9.74, 4.17, 11.08], "O37": [2.22, 6.03, 0.09], "O38": [5.79, 3.35, 7.77], "O39": [5.4, 1.76, 5.48], "O40": [8.26, 4.4, 3.23], "O41": [3.13, 10.69, 11.05], "O42": [10.56, 3.95, 4.82], "O43": [4.65, 7.76, 10.76], "O44": [3.84, 3.52, 2.21], "O45": [0.65, 4.57, 8.17], "O46": [1.56, 3.14, 10.99], "O47": [7.77, 1.54, 8.84], "O48": [0.28, 0.12, 0.01], "O49": [0.97, 2.34, 6.91], "O50": [8.19, 2.13, 5.07], "O51": [9.76, 0.25, 6.69], "O52": [10.43, 7.45, 10.1], "O53": [6.68, 10.76, 0.66], "O54": [9.17, 5.47, 8.89], "O55": [4.88, 5.27, 11.4], "O56": [10.93, 6.08, 6.26], "O57": [7.51, 7.74, 2.2], "O58": [3.2, 4.48, 9.71], "O59": [2.13, 3.36, 4.54], "O60": [9.99, 8.19, 7.39], "O61": [2.49, 6.91, 3.2], "O62": [8.65, 6.5, 4.8], "O63": [4.62, 2.54, 10.69], "O64": [10.85, 9.64, 4.29], "O65": [10.77, 2.22, 9.39], "O66": [2.59, 9.57, 2.97], "O67": [6.43, 2.47, 2.07], "O68": [5.2, 10.3, 9.78], "O69": [3.85, 0.82, 1.68], "O70": [1.78, 10.8, 6.7], "O71": [5.13, 8.7, 1.71], "O72": [6.96, 8.06, 7.41], "Zr73": [1.81, 3.17, 8.94], "Zr74": [4.86, 4.76, 6.45], "Zr75": [0.59, 2.77, 3.28], "Zr76": [10.78, 2.15, 0.3], "Zr77": [8.27, 11.0, 10.63], "Zr78": [2.06, 10.68, 1.35], "Zr79": [8.59, 9.63, 7.56], "Zr80": [4.85, 0.69, 11.36], "Zr81": [5.99, 8.37, 9.26], "Zr82": [1.09, 4.3, 6.12], "Zr83": [8.92, 3.3, 9.26], "Zr84": [1.01, 6.73, 1.73], "Zr85": [5.31, 10.55, 5.5], "Zr86": [2.97, 1.64, 6.38], "Zr87": [1.74, 10.13, 4.79], "Zr88": [10.83, 6.56, 8.28], "Zr89": [9.38, 0.24, 4.6], "Zr90": [4.16, 8.17, 3.35], "Zr91": [8.58, 4.17, 5.24], "Zr92": [4.9, 2.08, 3.3], "Zr93": [6.91, 7.29, 5.61], "Zr94": [7.09, 1.93, 6.89], "Zr95": [8.93, 6.11, 10.81], "Zr96": [6.99, 9.75, 2.47], "Zr97": [0.28, 0.51, 7.99], "Zr98": [10.95, 9.33, 10.79], "Zr99": [10.35, 7.87, 5.25], "Zr100": [8.01, 3.36, 1.32], "Zr101": [3.33, 10.3, 8.94], "Zr102": [2.94, 4.11, 0.49], "Zr103": [3.01, 7.53, 6.56], "Zr104": [3.26, 4.99, 3.58], "Zr105": [5.44, 4.09, 9.67], "Zr106": [3.37, 6.56, 9.74], "Zr107": [5.81, 6.78, 0.9], "Se108": [8.81, 6.31, 2.68]}}, "gap_in_hse06_ev": 5.24, "gap_in_r2scan_ev": 4.07, "levels": [{"charges": "+2/+1", "above_valence_edge_in_hse06_ev": 2.43, "below_conduction_edge_in_hse06_ev": 2.81, "above_valence_edge_in_r2scan_ev": 1.26, "notes_on_hse06": ["Here the spin changes on the atoms beside the Se, and hardly on the Se itself."]}, {"charges": "+1/0", "above_valence_edge_in_hse06_ev": 1.04, "below_conduction_edge_in_hse06_ev": 4.2, "above_valence_edge_in_r2scan_ev": 0.42, "notes_on_hse06": ["Here the spin changes on the atoms beside the Se, and hardly on the Se itself."]}, {"charges": "0/−1", "above_valence_edge_in_hse06_ev": 3.67, "below_conduction_edge_in_hse06_ev": 1.57, "above_valence_edge_in_r2scan_ev": 2.73}, {"charges": "+2/0", "above_valence_edge_in_hse06_ev": 1.74, "below_conduction_edge_in_hse06_ev": 3.5, "above_valence_edge_in_r2scan_ev": 0.84}], "vertical_levels": [{"from_charge": "+2", "to_charge": "+1", "above_valence_edge_in_hse06_ev": 4.63, "below_conduction_edge_in_hse06_ev": 0.61}, {"from_charge": "+1", "to_charge": "0", "above_valence_edge_in_hse06_ev": 2.56, "below_conduction_edge_in_hse06_ev": 2.68}, {"from_charge": "−1", "to_charge": "0", "above_valence_edge_in_hse06_ev": 0.89, "below_conduction_edge_in_hse06_ev": 4.35}], "states_in_hse06": [{"charge": "+2", "unpaired_electrons": 0, "lowest_of_the_charges_tried_at_fermi_levels": "below 1.74 eV", "formation_energy_in_r2scan_ev": 7.6, "correction_included_in_hse06_ev": 0.17, "bonds_of_the_added_Se": "O at 1.65, O at 1.69, O at 1.72, O at 1.76, O at 1.84 Å", "unpaired_electrons_tried_in_either_method": [0], "starts": {"HSE06": 2, "r²SCAN": 11}, "largest_force_ev_per_angstrom": 0.044, "relaxed_positions_of_atoms_that_moved_over_0.15_angstrom": {"O4": [8.56, 8.87, 5.59], "O25": [8.6, 10.71, 3.17], "O28": [7.41, 5.36, 0.96], "O34": [9.91, 6.35, 1.37], "O40": [8.67, 4.83, 3.06], "O52": [10.51, 7.38, 10.3], "O57": [7.98, 7.58, 2.57], "O60": [10.07, 8.24, 7.53], "O64": [10.85, 9.65, 4.48], "O67": [6.56, 2.63, 2.23], "O71": [5.42, 8.54, 1.75], "Zr89": [9.54, 0.39, 4.6], "Zr91": [8.68, 4.21, 5.35], "Zr99": [10.38, 7.91, 5.47], "Zr107": [5.75, 6.59, 0.83], "Se108": [9.13, 6.45, 2.94]}}, {"charge": "+1", "unpaired_electrons": 1, "carriers": "on or beside the defect", "formation_energy_in_r2scan_ev": 8.86, "correction_included_in_hse06_ev": 0.01, "bonds_of_the_added_Se": "O at 1.67, O at 1.75, O at 1.76 Å", "atoms_with_most_spin": [{"atom": "O40", "spin": 0.84, "from_the_added_atom_angstrom": 2.8, "bonds": "Zr at 2.12, Zr at 2.20 Å"}], "other_minima": [{"uncorrected_energy_over_this_in_hse06_ev": -0.12, "unpaired_electrons": 1, "carriers": "some trapped elsewhere in the film"}], "unpaired_electrons_tried_in_either_method": [1], "starts": {"HSE06": 3, "r²SCAN": 18}, "largest_force_ev_per_angstrom": 0.036, "relaxed_positions_of_atoms_that_moved_over_0.15_angstrom": {"O34": [10.04, 6.5, 1.17], "O40": [7.89, 4.1, 3.37], "O57": [8.16, 7.81, 2.52], "O62": [8.76, 6.44, 5.0], "O63": [4.67, 2.42, 10.59], "O71": [5.43, 8.51, 1.73], "Zr84": [1.16, 6.79, 1.68], "Zr107": [5.77, 6.57, 0.83], "Se108": [9.17, 6.49, 2.7]}}, {"charge": "0", "unpaired_electrons": 0, "carriers": "on or beside the defect", "lowest_of_the_charges_tried_at_fermi_levels": "above 1.74 eV and below 3.67 eV", "formation_energy_in_r2scan_ev": 9.28, "bonds_of_the_added_Se": "O at 1.67, O at 1.75, O at 1.76 Å", "unpaired_electrons_tried_in_either_method": [0, 2], "starts": {"HSE06": 3, "r²SCAN": 20}, "largest_force_ev_per_angstrom": 0.02, "relaxed_positions_of_atoms_that_moved_over_0.15_angstrom": {"O18": [4.86, 5.76, 8.44], "O30": [7.24, 4.15, 10.14], "O34": [10.03, 6.52, 1.14], "O39": [5.57, 1.69, 5.33], "O40": [7.93, 4.02, 3.39], "O50": [8.34, 2.01, 5.2], "O57": [8.17, 7.86, 2.49], "O62": [8.76, 6.46, 5.0], "O63": [4.69, 2.41, 10.56], "O67": [6.31, 2.36, 1.9], "O71": [5.42, 8.49, 1.73], "Zr84": [1.15, 6.8, 1.68], "Zr100": [7.96, 3.4, 1.51], "Zr105": [5.39, 3.99, 9.54], "Zr107": [5.75, 6.57, 0.82], "Se108": [9.16, 6.52, 2.68]}}, {"charge": "−1", "unpaired_electrons": 1, "carriers": "on or beside the defect", "lowest_of_the_charges_tried_at_fermi_levels": "above 3.67 eV", "formation_energy_in_r2scan_ev": 12.01, "correction_included_in_hse06_ev": 0.07, "bonds_of_the_added_Se": "O at 1.75, O at 1.77, O at 2.24 Å", "atoms_with_most_spin": [{"atom": "Se108", "spin": 0.57}, {"atom": "O57", "spin": 0.14, "from_the_added_atom_angstrom": 2.5, "bonds": "Zr at 2.00, Zr at 2.06 Å"}, {"atom": "O14", "spin": 0.11, "from_the_added_atom_angstrom": 1.8, "bonds": "Se at 1.75, Zr at 2.20, Zr at 2.23 Å"}], "other_minima": [{"uncorrected_energy_over_this_in_hse06_ev": 0.9, "unpaired_electrons": 1, "carriers": "some trapped elsewhere in the film"}], "unpaired_electrons_tried_in_either_method": [1], "starts": {"HSE06": 2, "r²SCAN": 25}, "largest_force_ev_per_angstrom": 0.04, "relaxed_positions_of_atoms_that_moved_over_0.15_angstrom": {"O27": [5.77, 0.4, 3.41], "O39": [5.51, 1.87, 5.49], "O40": [7.37, 3.64, 3.39], "O44": [4.05, 3.55, 2.26], "O50": [8.28, 1.97, 5.18], "O57": [7.38, 7.86, 1.93], "O67": [6.34, 2.3, 1.43], "O69": [3.75, 0.74, 1.58], "Zr84": [1.18, 6.72, 1.63], "Zr85": [5.25, 10.7, 5.38], "Zr91": [8.44, 4.12, 5.14], "Zr92": [5.6, 2.52, 3.32], "Zr102": [3.07, 4.0, 0.49], "Se108": [9.24, 6.34, 2.7]}}]}